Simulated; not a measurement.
{"formula": "TbZn3", "space_group": "Pnma", "property": "surface energy and work function", "of": {"face": "(1 0 0)", "terminations": ["Zn, with Zn at 0.48 Å beneath it as cut", "Zn, with TbZn at 0.90 Å beneath it as cut"]}, "method": {"name": "r²SCAN on a slab", "program": "our DFT code", "known_error": "In our r²SCAN tests, work functions were 0.2 eV too low on average and up to 0.7 (37 faces of 16 crystals), and five elements' mean surface energies within 21% of measurement; compounds' are untested."}, "notes": ["The surface stress is rough: in our test on one face of a metal, it went from 0.8 to 1.9 N/m with the mesh and the thickness.", "The cut breaks 25.3 Tb–Zn (2.97 to 3.42 Å) and 16.1 Zn–Zn (2.55 to 2.80 Å) bonds per nm², for the two new faces together.", "The slab's two sides differ, so its energy and stress are their means, and any pair of numbers is in the order of the terminations.", "The slab is bare and stoichiometric. A learned potential (PET-OMat) chose its cut and starting positions, from which r²SCAN relaxed it, with its middle held. A reconstruction may have been missed, and no other thickness was tried.", "The remaining notes are on the crystal's structure and ground state.", "Tb is calculated as trivalent, with its 4f electrons held in the core, so their moment and levels are left out. Its PAW file is pslibrary's, regenerated with an added f projector that was set by agreement with VASP."], "structure": {"cell": {"a": 6.642, "b": 4.354, "c": 9.982}, "sites": [["Tb", "4c", 0.2192, 0.25, 0.1594], ["Zn", "4c", 0.0852, 0.25, 0.8531], ["Zn", "4c", 0.2777, 0.25, 0.4549], ["Zn", "4c", 0.4637, 0.25, 0.8942]], "relaxed_in": "r²SCAN", "starting_structure": "a calculated one from the Materials Project", "slab": {"atoms": 32, "thickness_A": 13.3, "surface_cell": {"a": 4.35, "b": 9.98, "gamma": 90.0}}}, "values": {"mean_surface_energy_J_per_m2": 1.32, "work_function_eV": [3.99, 3.66], "mean_tensile_surface_stress_averaged_over_directions_N_per_m": 0.7, "outer_atoms_move_out_from_slab_middle_A": [{"Zn": -0.16}, {"Zn": -0.22}]}, "ground_state": {"method": "r²SCAN", "program": "our DFT code", "energy_above_hull_meV_per_atom": 0, "magnetic_order_without_4f_moments": "none"}, "notes_on_the_results": {"notes": ["Another cut of this face gives 1.35 J/m², as the mean of its two sides.", "Another cut of this face gives 1.45 J/m²."]}, "run_times": {"this_property": ["The learned potential PET-OMat, first guess at the structure, which DFT may not use (16 atoms): 9 s on 4 vCPUs (AMD EPYC).", "The learned potential PET-OMat, screening and relaxations of candidate slabs, 3 runs (at most 112 atoms): from 64 s (1 face) to 3.5 min (14 faces) on 16 vCPUs, summing to 5.8 min.", "Our DFT code, r²SCAN relaxation in a fixed cell, 6 runs (cell with vacuum): from 36 s (32 atoms, 36 k-points, 5 steps) to 7.0 min (64 atoms, 20 k-points, 5 steps) on 16 vCPUs, summing to 11 min.", "Our DFT code, r²SCAN single point, 10 runs: from 17 s (16 atoms, 819 k-points) to 2.6 min (64 atoms, 42 k-points, cell with vacuum) on 16 vCPUs, summing to 8.3 min.", "Together these used 6.7 vCPU-hours.", "These runs were for 6 cuts of its faces together."]}}